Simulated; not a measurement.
{"fragment": "Pt(CH2)(CH3)(CO)2", "formula": "PtC4H5O2", "face": "Pt(111)", "about": "Part of a network of reactions for the thermal atomic layer deposition of Pt on itself. The slab was cut from the crystal at rev-vdW-DF2's lattice (a = 3.954 Å), and is 6.8 Å thick, with its lowest 50% of atoms held. In rev-vdW-DF2's tests of this slab with Cl, CO and an adatom, a finer k-mesh than the energies' moved an energy of adsorption by up to 0.02 eV (1.5%), a wider cell (where the site was the same) by 0.03 eV (1.7%), and more held layers by 0.04 eV (2.7%), where the percentages are of those energies' mean size.", "method": "Plane-wave PAW DFT. rev-vdW-DF2 made the structures and vibrations, from starts that learned potentials proposed, and r²SCAN+rVV10, optB88-vdW and RPBE are single points on those structures. optB88-vdW is close kin to rev-vdW-DF2, so their agreement shows little, and RPBE has no dispersion, so it binds large fragments too weakly. A star marks what is adsorbed. Each fragment is alone in its cell on a clean face, where a film that grows is crowded and rough. Energies are electronic, with no zero-point energy unless they say so. The slab is Pt76, with its lowest 38 atoms held, in a cell of 1.29 nm² by 25 Å, with a dipole correction. Its k-mesh is 2×2 shifted for structures and 3×3 shifted for energies, which are extrapolated from a Gaussian smearing of 0.2 eV. Each energy had a search for lower electronic states. rev-vdW-DF2's also tested for a magnet, and the other methods have spin only where it found one. Free molecules and solids were relaxed in rev-vdW-DF2 too, in cells and meshes of their own, and each method has one cutoff for them and the slab. Atoms count as bonded within 1.22 times the sum of their covalent radii plus 0.1 Å, and hollows of different stacking aren't told apart. Wavenumbers are with the slab held still, so by the reduced mass the stretch of a bond to one of its atoms is too low, by up to about half where that atom is much the lighter.", "search": "The learned potential PET-MAD relaxed 112 starts, which were made by docking it at random sites. It then tried 96 changes to the lowest. Another learned potential relaxed 144 more starts. DFT relaxed 5 of the proposed structures.", "known_errors": ["Against 9 binding energies of H, O and small molecules on Ru, Rh and Ir, derived from measurements, the mean absolute error was 0.33 eV (29% of the mean size) in rev-vdW-DF2, 0.49 (43%) in r²SCAN+rVV10, 0.33 (29%) in optB88-vdW and 0.29 (25%) in RPBE. In rev-vdW-DF2, all of them were too strong. RPBE's error is mostly that of NH₃ and two alkanes, which it binds too weakly or not at all. In rev-vdW-DF2, 7 differences between them of over 0.2 eV (0.61 on average) were 25% off, and 100% had the right sign. So rev-vdW-DF2 missed our pass mark (0.2 eV and 25%, with differences under 50% off and 85% right in sign). Trends between faces are barely tested. No measured case had a halogen, a precursor or a large ligand, or was on Mo or a compound.", "In all 26 whole reactions that were checked against tabulated enthalpies (of metal halides, carbonyls and RuO₄), all four methods put the way from the gaseous precursor to the film too far uphill, by a mean 1.6 to 1.9 eV a molecule (47% to 57% of the mean size). Their spread doesn't show this error, and how it's shared among the steps is unknown.", "A random 75 early fragments were searched again, about three times as hard and from another seed. In rev-vdW-DF2 that found a state over 0.1 eV lower (3% of a mean formation energy) in 6 of them, by at most 0.8 eV. The larger ones among them had had about 50 to 65 starts on PET-MAD, where later ones have 112."], "first_starts_that_became_something_else_on_PET-MAD": {"Pt(CH2)(CH3)(CO)* + CO*": 26, "Pt(C2H5)(CO)2*": 4, "Pt(CH3)(CO)* + CH2* + CO*": 2, "Pt(CH3)(CO)2* + CH2*": 2, "others": 7}, "formation_energy_eV": {"reaction": "Pt(solid) + 4 CH4(g) + 2 H2O(g) → Pt(CH2)(CH3)(CO)2* + 7.5 H2(g)", "rev-vdW-DF2": 3.69, "r²SCAN+rVV10": 3.8, "optB88-vdW": 3.58, "RPBE": 5.28, "range": "1.70 eV, 42% of their mean size (0.22 eV without RPBE)", "signs": "agree"}, "in_rev-vdW-DF2": {"bonded": "Pt to 3 Pt; C to 1 Pt (×2); C to 3 Pt", "bonds_to_the_slab_Å": {"Pt1–Pt(s)": [2.75, 2.89, 3.0], "C2–Pt(s)": [2.05], "C9–Pt(s)": [2.04, 2.07, 2.1], "C11–Pt(s)": [1.96]}, "own_bonds_Å": {"Pt1–C2": 1.98, "Pt1–C5": 2.06, "C9–O10": 1.22, "Pt1–C11": 2.05, "C11–O12": 1.18}, "bader_charge_e": -0.09, "bader_charges_e": {"Pt1": 0.43, "C2": -0.14, "C5": -0.12, "C9": 0.72, "O10": -1.05, "C11": 0.95, "O12": -1.06}, "work_function_eV": {"clean": 5.95, "with_it": 5.6}, "d_band_centre_of_the_bonded_atoms_when_clean_eV": -2.18, "largest_move_of_a_slab_atom_Å": 0.22, "wavenumbers_cm-1": "47 57 63 71 95 100 134 161 198 214 247 357 368 377 435 454 486 519 533 613 731 761 789 855 967 1187 1343 1390 1400 1536 1827 2939 2943 3030 3032 3060", "poses_and_their_eV_above_it_on_the_structures_mesh": [["Pt to 3 Pt; C to 1 Pt (×2); C to 3 Pt", 0.0], ["Pt to 3 Pt; C to 1 Pt (×2); C to 3 Pt", 0.07], ["Pt to 3 Pt; C to 1 Pt (×3)", 0.38]], "structure_Å": "Pt1 0.00 0.00 2.45; C2 -1.22 -1.54 2.23; H3 -0.80 -2.47 2.65; H4 -2.26 -1.36 2.56; C5 0.22 -0.14 4.50; H6 0.96 -0.94 4.69; H7 0.60 0.82 4.85; H8 -0.73 -0.38 4.98; C9 1.92 1.80 1.33; O10 1.74 1.69 2.54; C11 -1.43 1.45 2.17; O12 -1.99 2.01 3.03; Pt(s) -1.04 -1.48 0.19; Pt(s) -1.38 1.42 0.21; Pt(s) 1.31 0.25 0.04; Pt(s) 0.93 3.12 0.08; Pt(s) 3.57 1.97 0.14"}, "notes_on_the_results": {"doubts": ["It has a ligand that touches its Pt only by another atom than the usual C, which is 2.86 Å away.", "It is 0.38 eV higher in rev-vdW-DF2 in the lowest pose found with no bond past the usual limit."]}, "run_times": ["a search for a fragment's poses with the learned potential PET-MAD (88 atoms): 711 s on 16 vCPUs (Intel Xeon).", "relaxations with a learned potential, and not DFT (88 atoms): 44 s on one shared H100.", "rev-vdW-DF2 relaxation of a slab, 6 runs (76 to 88 atoms): 85 to 564 s each on 16 vCPUs (AMD EPYC, Intel Xeon).", "rev-vdW-DF2 single point on a slab, with a search for lower electronic states, 3 runs (76 to 88 atoms): 26 to 893 s each on 16 vCPUs (AMD EPYC).", "r²SCAN+rVV10 single point on a slab, with a search for lower electronic states, 2 runs (76 to 88 atoms): 201 to 470 s each on 16 vCPUs (AMD EPYC).", "optB88-vdW single point on a slab, with a search for lower electronic states, 2 runs (76 to 88 atoms): 101 to 106 s each on 16 vCPUs (AMD EPYC).", "RPBE single point on a slab, with a search for lower electronic states, 2 runs (76 to 88 atoms): 88 to 90 s each on 16 vCPUs (Intel Xeon).", "rev-vdW-DF2 force constants of an adsorbate by finite differences in the DFT code, 2 runs (88 atoms): 927 to 931 s each on 16 vCPUs (AMD EPYC, Intel Xeon)."]}